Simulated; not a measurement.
{"series": "Guests on Te's site in MoTe2 (P6_3/mmc)", "what_changes": "the guest", "about": "These values are gathered from the members' own records, and the series may have further members that aren't given here. A pair of members is compared in the methods that have both. The methods disagree on it if two put it in opposite orders, each by more than any stated margin, and it's otherwise too close to tell if one is within that margin. Signs are counted likewise. A percentage is null where the mean size is within the margin. Agreement between methods doesn't show that they're right.", "quantities": [{"quantity": "the donor level, at which it stops being positive, in eV below the conduction-band bottom", "methods_and_checks": ["Each member is one guest atom in a supercell at one k-point, corrected for the cell's size, and usually by a larger cell in r²SCAN, which in narrow gaps has four. With VASP its structures were searched for in PBEsol and relaxed in r²SCAN, with rVV10 where that is named. The hybrids HSE06 and DD-RSH-CAM, in our DFT code, start mainly from those and from each other's, and r²SCAN's levels are set against HSE06's band edges, so the three aren't independent. Spin–orbit coupling is left out. Where an element has several sites, members may be on different ones. A value that isn't settled is left out, and the members' own records have further doubts. On 104 measured levels r²SCAN was 14% of the gap off on average, which passed our mark. It missed on 3d metals on a site and in Ge. On 105 measured levels HSE06 was 13% of the gap off on average, which passed our mark. It missed on 3d metals on a site, on interstitials and in Ge. On 98 measured levels DD-RSH-CAM was 16% of the gap off on average, which passed our mark. It missed on 3d metals on a site, on interstitials, in Ge, on single acceptors, on interstitial hydrogen and on 3d metals. The tests of the method as it's run here weren't blind: the calculation, and our rules for which values count, were refined after results on those cases had been seen, though nothing was fitted to them. In earlier blind tests against measurement, all three passed our mark on hydrogen and missed it on single donors, and r²SCAN passed it on 3d metals and missed it on single acceptors. A level in the gap is never negative, so the tally of signs says nothing here."], "members": [{"member": "H", "r²SCAN+rVV10": 0.71, "HSE06": 0.93, "DD-RSH-CAM": 0.89}, {"member": "B", "note": "None was found in HSE06 and DD-RSH-CAM. None is counted, though there may be one, in r²SCAN+rVV10."}, {"member": "C", "note": "None is counted, though there may be one, in each method."}, {"member": "N", "note": "None was found in each method."}, {"member": "O", "note": "None was found in r²SCAN+rVV10. None is counted, though there may be one, in HSE06. It isn't settled in DD-RSH-CAM."}, {"member": "F", "r²SCAN+rVV10": 0.37, "HSE06": 0.65, "DD-RSH-CAM": 0.65}, {"member": "Si", "note": "None was found in each method."}, {"member": "P", "note": "None is counted, though there may be one, in each method."}, {"member": "S", "note": "None was found in each method."}, {"member": "Cl", "note": "A spread carrier makes it less sure in HSE06 and DD-RSH-CAM.", "r²SCAN+rVV10": 0.06, "HSE06": 0.37, "DD-RSH-CAM": 0.39}, {"member": "Ge", "note": "None was found in r²SCAN+rVV10. None is counted, though there may be one, in HSE06 and DD-RSH-CAM."}, {"member": "As", "note": "None was found in r²SCAN+rVV10. None is counted, though there may be one, in HSE06 and DD-RSH-CAM."}, {"member": "Se", "note": "None was found in each method."}, {"member": "Br", "r²SCAN+rVV10": 0.16, "HSE06": 0.39, "DD-RSH-CAM": 0.39}, {"member": "Sn", "note": "None was found in each method."}, {"member": "Sb", "note": "None was found in r²SCAN+rVV10. None is counted, though there may be one, in HSE06 and DD-RSH-CAM."}, {"member": "I", "r²SCAN+rVV10": 0.16, "HSE06": 0.39, "DD-RSH-CAM": 0.39}, {"member": "Bi", "note": "None was found in each method."}], "agreement": {"margin": 0.05, "all methods": {"on_each_member's_sign": {"agree": 5, "disagree": 0}, "on_each_pair's_order": {"agree": 7, "disagree": 0, "too_close_to_tell": 3}}, "HSE06 against r²SCAN+rVV10": {"on_each_member's_sign": {"agree": 5, "disagree": 0}, "on_each_pair's_order": {"agree": 7, "disagree": 0, "too_close_to_tell": 3}, "mean_difference": 0.254, "mean_absolute_difference_as_percent_of_the_mean_size": 87.0, "mean_absolute_difference_in_changes_between_members_as_percent_of_their_mean_size": 15.2}, "DD-RSH-CAM against r²SCAN+rVV10": {"on_each_member's_sign": {"agree": 5, "disagree": 0}, "on_each_pair's_order": {"agree": 7, "disagree": 0, "too_close_to_tell": 3}, "mean_difference": 0.25, "mean_absolute_difference_as_percent_of_the_mean_size": 85.6, "mean_absolute_difference_in_changes_between_members_as_percent_of_their_mean_size": 23.2}}}, {"quantity": "the acceptor level, at which it turns negative, in eV above the valence-band top", "methods_and_checks": ["Each member is one guest atom in a supercell at one k-point, corrected for the cell's size, and usually by a larger cell in r²SCAN, which in narrow gaps has four. With VASP its structures were searched for in PBEsol and relaxed in r²SCAN, with rVV10 where that is named. The hybrids HSE06 and DD-RSH-CAM, in our DFT code, start mainly from those and from each other's, and r²SCAN's levels are set against HSE06's band edges, so the three aren't independent. Spin–orbit coupling is left out. Where an element has several sites, members may be on different ones. A value that isn't settled is left out, and the members' own records have further doubts. On 104 measured levels r²SCAN was 14% of the gap off on average, which passed our mark. It missed on 3d metals on a site and in Ge. On 105 measured levels HSE06 was 13% of the gap off on average, which passed our mark. It missed on 3d metals on a site, on interstitials and in Ge. On 98 measured levels DD-RSH-CAM was 16% of the gap off on average, which passed our mark. It missed on 3d metals on a site, on interstitials, in Ge, on single acceptors, on interstitial hydrogen and on 3d metals. The tests of the method as it's run here weren't blind: the calculation, and our rules for which values count, were refined after results on those cases had been seen, though nothing was fitted to them. In earlier blind tests against measurement, all three passed our mark on hydrogen and missed it on single donors, and r²SCAN passed it on 3d metals and missed it on single acceptors. A level in the gap is never negative, so the tally of signs says nothing here."], "members": [{"member": "H", "r²SCAN+rVV10": 0.84, "HSE06": 0.66, "DD-RSH-CAM": 0.62}, {"member": "B", "r²SCAN+rVV10": 0.42, "HSE06": 0.3, "DD-RSH-CAM": 0.32}, {"member": "C", "note": "A spread carrier makes it less sure in HSE06 and DD-RSH-CAM.", "r²SCAN+rVV10": 0.95, "HSE06": 0.75, "DD-RSH-CAM": 0.73}, {"member": "N", "note": "A spread carrier makes it less sure in HSE06 and DD-RSH-CAM.", "r²SCAN+rVV10": 0.33, "HSE06": 0.5, "DD-RSH-CAM": 0.52}, {"member": "O", "note": "None was found in r²SCAN+rVV10. None is counted, though there may be one, in HSE06. It isn't settled in DD-RSH-CAM."}, {"member": "F", "note": "None was found in each method."}, {"member": "Si", "r²SCAN+rVV10": 0.97, "HSE06": 0.99, "DD-RSH-CAM": 0.98}, {"member": "P", "note": "A spread carrier makes it less sure in HSE06 and DD-RSH-CAM.", "r²SCAN+rVV10": 0.25, "HSE06": 0.39, "DD-RSH-CAM": 0.4}, {"member": "S", "note": "None was found in each method."}, {"member": "Cl", "note": "None is counted, though there may be one, in each method."}, {"member": "Ge", "r²SCAN+rVV10": 0.86, "HSE06": 0.87, "DD-RSH-CAM": 0.86}, {"member": "As", "note": "It is probably shallower than is given in r²SCAN+rVV10. A spread carrier makes it less sure in HSE06 and DD-RSH-CAM.", "r²SCAN+rVV10": 0.11, "HSE06": 0.23, "DD-RSH-CAM": 0.25}, {"member": "Se", "note": "None was found in each method."}, {"member": "Br", "note": "None was found in r²SCAN+rVV10.", "HSE06": 1.01, "DD-RSH-CAM": 0.94}, {"member": "Sn", "r²SCAN+rVV10": 0.61, "HSE06": 0.63, "DD-RSH-CAM": 0.62}, {"member": "Sb", "note": "A hydrogen-like model gives it in r²SCAN+rVV10. A spread carrier makes it less sure in HSE06 and DD-RSH-CAM.", "r²SCAN+rVV10": 0.08, "HSE06": 0.16, "DD-RSH-CAM": 0.19}, {"member": "I", "r²SCAN+rVV10": 1.19, "HSE06": 0.96, "DD-RSH-CAM": 0.9}, {"member": "Bi", "note": "A hydrogen-like model gives it in r²SCAN+rVV10. A spread carrier makes it less sure in HSE06 and DD-RSH-CAM.", "r²SCAN+rVV10": 0.08, "HSE06": 0.11, "DD-RSH-CAM": 0.15}], "agreement": {"margin": 0.05, "all methods": {"on_each_member's_sign": {"agree": 13, "disagree": 0}, "on_each_pair's_order": {"agree": 65, "disagree": 4, "too_close_to_tell": 9}}, "DD-RSH-CAM against HSE06": {"on_each_member's_sign": {"agree": 13, "disagree": 0}, "on_each_pair's_order": {"agree": 72, "disagree": 0, "too_close_to_tell": 6}, "mean_difference": -0.00615, "mean_absolute_difference_as_percent_of_the_mean_size": 4.8, "mean_absolute_difference_in_changes_between_members_as_percent_of_their_mean_size": 10.3}, "r²SCAN+rVV10 against HSE06": {"on_each_member's_sign": {"agree": 12, "disagree": 0}, "on_each_pair's_order": {"agree": 56, "disagree": 3, "too_close_to_tell": 7}, "mean_difference": 0.0117, "mean_absolute_difference_as_percent_of_the_mean_size": 20.2, "mean_absolute_difference_in_changes_between_members_as_percent_of_their_mean_size": 43.3}}}, {"quantity": "formation energy from the elements at 0 K, with the Fermi level in mid-gap, in eV", "methods_and_checks": ["The guest comes from its element at 0 K, and any atom that it replaces returns to its own, so no compound limits their chemical potentials. The Fermi level is in the middle of HSE06's gap, and each method has its own lowest charge there. The elements have r²SCAN's structures and magnetic orders in each method, but for weak moments and moves worth under 0.05 eV, and any change that r²SCAN found in a larger supercell is added in each. Unless it's noted otherwise, the r²SCAN and rev-vdW-DF2 values are VASP's, shifted by our DFT code's difference from it on single points in r²SCAN. The HSE06 value comes from the same code and supercells as its levels, with no dispersion forces. The rev-vdW-DF2 value comes from single points in VASP on r²SCAN's structures and spins, at each charge within 0.5 eV of the lowest in r²SCAN. HSE06's and rev-vdW-DF2's formation energies haven't been checked against measurements."], "members": [{"member": "H", "r²SCAN+rVV10": 2.18, "HSE06": 2.11, "rev-vdW-DF2": 2.27}, {"member": "B", "r²SCAN+rVV10": 2.46, "HSE06": 2.32, "rev-vdW-DF2": 2.43}, {"member": "C", "r²SCAN+rVV10": 2.61, "HSE06": 2.76, "rev-vdW-DF2": 2.55}, {"member": "N", "r²SCAN+rVV10": 0.94, "HSE06": 1.2, "rev-vdW-DF2": 0.86}, {"member": "O", "r²SCAN+rVV10": -1.61, "HSE06": -1.18, "rev-vdW-DF2": -1.64}, {"member": "F", "note": "The charge in mid-gap is +1 in r²SCAN+rVV10, 0 in HSE06, +1 in rev-vdW-DF2.", "r²SCAN+rVV10": -1.32, "HSE06": -0.83, "rev-vdW-DF2": -1.09}, {"member": "Si", "r²SCAN+rVV10": 1.64, "HSE06": 1.52, "rev-vdW-DF2": 1.52}, {"member": "P", "r²SCAN+rVV10": 0.49, "HSE06": 0.41, "rev-vdW-DF2": 0.4}, {"member": "S", "r²SCAN+rVV10": -0.86, "HSE06": -0.73, "rev-vdW-DF2": -0.84}, {"member": "Cl", "r²SCAN+rVV10": -0.38, "HSE06": 0.13, "rev-vdW-DF2": -0.29}, {"member": "Ge", "r²SCAN+rVV10": 1.66, "HSE06": 1.56, "rev-vdW-DF2": 1.49}, {"member": "As", "r²SCAN+rVV10": 0.57, "HSE06": 0.5, "rev-vdW-DF2": 0.5}, {"member": "Se", "r²SCAN+rVV10": -0.59, "HSE06": -0.53, "rev-vdW-DF2": -0.54}, {"member": "Br", "r²SCAN+rVV10": 0.24, "HSE06": 0.47, "rev-vdW-DF2": 0.31}, {"member": "Sn", "r²SCAN+rVV10": 2.05, "HSE06": 1.99, "rev-vdW-DF2": 1.84}, {"member": "Sb", "r²SCAN+rVV10": 0.99, "HSE06": 0.88, "rev-vdW-DF2": 0.9}, {"member": "I", "r²SCAN+rVV10": 0.73, "HSE06": 0.91, "rev-vdW-DF2": 0.71}, {"member": "Bi", "r²SCAN+rVV10": 1.26, "HSE06": 1.18, "rev-vdW-DF2": 1.17}], "agreement": {"margin": 0.1, "all methods": {"on_each_member's_sign": {"agree": 17, "disagree": 1}, "on_each_pair's_order": {"agree": 145, "disagree": 0, "too_close_to_tell": 8}}, "HSE06 against r²SCAN+rVV10": {"on_each_member's_sign": {"agree": 17, "disagree": 1}, "on_each_pair's_order": {"agree": 145, "disagree": 0, "too_close_to_tell": 8}, "mean_difference": 0.0894, "mean_absolute_difference_as_percent_of_the_mean_size": 14.5, "mean_absolute_difference_in_changes_between_members_as_percent_of_their_mean_size": 16.3}, "rev-vdW-DF2 against r²SCAN+rVV10": {"on_each_member's_sign": {"agree": 18, "disagree": 0}, "on_each_pair's_order": {"agree": 149, "disagree": 0, "too_close_to_tell": 4}, "mean_difference": -0.0283, "mean_absolute_difference_as_percent_of_the_mean_size": 7.1, "mean_absolute_difference_in_changes_between_members_as_percent_of_their_mean_size": 8.0}}}, {"quantity": "its charge with the Fermi level in mid-gap", "methods_and_checks": ["Each member is one guest atom in a supercell at one k-point, corrected for the cell's size, and usually by a larger cell in r²SCAN, which in narrow gaps has four. With VASP its structures were searched for in PBEsol and relaxed in r²SCAN, with rVV10 where that is named. The hybrids HSE06 and DD-RSH-CAM, in our DFT code, start mainly from those and from each other's, and r²SCAN's levels are set against HSE06's band edges, so the three aren't independent. Spin–orbit coupling is left out. Where an element has several sites, members may be on different ones. A value that isn't settled is left out, and the members' own records have further doubts. On 104 measured levels r²SCAN was 14% of the gap off on average, which passed our mark. It missed on 3d metals on a site and in Ge. On 105 measured levels HSE06 was 13% of the gap off on average, which passed our mark. It missed on 3d metals on a site, on interstitials and in Ge. On 98 measured levels DD-RSH-CAM was 16% of the gap off on average, which passed our mark. It missed on 3d metals on a site, on interstitials, in Ge, on single acceptors, on interstitial hydrogen and on 3d metals. The tests of the method as it's run here weren't blind: the calculation, and our rules for which values count, were refined after results on those cases had been seen, though nothing was fitted to them. In earlier blind tests against measurement, all three passed our mark on hydrogen and missed it on single donors, and r²SCAN passed it on 3d metals and missed it on single acceptors. In the tallies, a charge of 0 or two equal charges count as too close to tell."], "members": [{"member": "H", "r²SCAN+rVV10": 0.0, "HSE06": 0.0, "DD-RSH-CAM": 0.0}, {"member": "B", "r²SCAN+rVV10": -1.0, "HSE06": -1.0, "DD-RSH-CAM": -1.0}, {"member": "C", "r²SCAN+rVV10": 0.0, "HSE06": 0.0, "DD-RSH-CAM": 0.0}, {"member": "N", "r²SCAN+rVV10": -1.0, "HSE06": -1.0, "DD-RSH-CAM": -1.0}, {"member": "O", "r²SCAN+rVV10": 0.0, "HSE06": 0.0}, {"member": "F", "r²SCAN+rVV10": 1.0, "HSE06": 0.0, "DD-RSH-CAM": 0.0}, {"member": "Si", "r²SCAN+rVV10": 0.0, "HSE06": 0.0, "DD-RSH-CAM": 0.0}, {"member": "P", "r²SCAN+rVV10": -1.0, "HSE06": -1.0, "DD-RSH-CAM": -1.0}, {"member": "S", "r²SCAN+rVV10": 0.0, "HSE06": 0.0, "DD-RSH-CAM": 0.0}, {"member": "Cl", "r²SCAN+rVV10": 1.0, "HSE06": 1.0, "DD-RSH-CAM": 1.0}, {"member": "Ge", "r²SCAN+rVV10": 0.0, "HSE06": 0.0, "DD-RSH-CAM": 0.0}, {"member": "As", "r²SCAN+rVV10": -1.0, "HSE06": -1.0, "DD-RSH-CAM": -1.0}, {"member": "Se", "r²SCAN+rVV10": 0.0, "HSE06": 0.0, "DD-RSH-CAM": 0.0}, {"member": "Br", "r²SCAN+rVV10": 1.0, "HSE06": 1.0, "DD-RSH-CAM": 1.0}, {"member": "Sn", "r²SCAN+rVV10": 0.0, "HSE06": 0.0, "DD-RSH-CAM": 0.0}, {"member": "Sb", "r²SCAN+rVV10": -1.0, "HSE06": -1.0, "DD-RSH-CAM": -1.0}, {"member": "I", "r²SCAN+rVV10": 1.0, "HSE06": 1.0, "DD-RSH-CAM": 1.0}, {"member": "Bi", "r²SCAN+rVV10": -1.0, "HSE06": -1.0, "DD-RSH-CAM": -1.0}], "agreement": {"all methods": {"on_each_member's_sign": {"agree": 9, "disagree": 0, "too_close_to_tell": 9}, "on_each_pair's_order": {"agree": 96, "disagree": 0, "too_close_to_tell": 57}}, "HSE06 against r²SCAN+rVV10": {"on_each_member's_sign": {"agree": 9, "disagree": 0, "too_close_to_tell": 9}, "on_each_pair's_order": {"agree": 96, "disagree": 0, "too_close_to_tell": 57}, "mean_difference": -0.0556, "mean_absolute_difference_as_percent_of_the_mean_size": 10.0, "mean_absolute_difference_in_changes_between_members_as_percent_of_their_mean_size": 13.3}, "DD-RSH-CAM against r²SCAN+rVV10": {"on_each_member's_sign": {"agree": 9, "disagree": 0, "too_close_to_tell": 8}, "on_each_pair's_order": {"agree": 87, "disagree": 0, "too_close_to_tell": 49}, "mean_difference": -0.0588, "mean_absolute_difference_as_percent_of_the_mean_size": 10.0, "mean_absolute_difference_in_changes_between_members_as_percent_of_their_mean_size": 13.6}}}, {"quantity": "the distance from the guest to its nearest atom at that charge, in Å", "methods_and_checks": ["It is VASP's, in the first supercell, after a search in PBEsol, and wasn't checked against measurement. Each functional relaxes from the last one's structure, and stops once it's predicted to gain under 8 meV more (16 in r²SCAN, after its first step), so distances may be a few hundredths of an Å off its own minimum, or still the last one's."], "members": [{"member": "H", "r²SCAN+rVV10": 1.9}, {"member": "B", "r²SCAN+rVV10": 2.14}, {"member": "C", "r²SCAN+rVV10": 2.01}, {"member": "N", "r²SCAN+rVV10": 1.98}, {"member": "O", "r²SCAN+rVV10": 2.06}, {"member": "F", "r²SCAN+rVV10": 2.25}, {"member": "Si", "r²SCAN+rVV10": 2.46}, {"member": "P", "r²SCAN+rVV10": 2.44}, {"member": "S", "r²SCAN+rVV10": 2.41}, {"member": "Cl", "r²SCAN+rVV10": 2.46}, {"member": "Ge", "r²SCAN+rVV10": 2.53}, {"member": "As", "r²SCAN+rVV10": 2.56}, {"member": "Se", "r²SCAN+rVV10": 2.54}, {"member": "Br", "r²SCAN+rVV10": 2.58}, {"member": "Sn", "r²SCAN+rVV10": 2.73}, {"member": "Sb", "r²SCAN+rVV10": 2.76}, {"member": "I", "r²SCAN+rVV10": 2.72}, {"member": "Bi", "r²SCAN+rVV10": 2.85}]}]}